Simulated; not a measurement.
{"formula": "TaCoSn", "space_group": "F-43m", "property": "vacancy", "of": {"defect": "Co vacancy", "charge": 0}, "method": {"name": "r²SCAN supercell, relaxed in a fixed cell", "program": "dft", "known_error": "In 25 pure metals the vacancy's energy was 0.3 eV from the measured one on average and up to 1.1 eV off, and five vacancies other than O's in compounds with a gap were 0.2 to 1.1 eV too low; no alloy or metallic compound was checked, and of magnetic compounds only two oxides, whose O vacancies were 0.3 and 0.9 eV too high."}, "notes": ["It is in a supercell of 60 atoms that repeats every 11.1 Å.", "In the compound the chemical potential of Co is at most its element's, and wherever it is lower, the vacancy costs less by as much.", "Only the neutral defect was calculated, though in a crystal with a gap a charged one may cost less.", "The values leave out spin–orbit coupling.", "The remaining notes are on the crystal's structure and ground state.", "In an intermetallic compound, boride, carbide or silicide of a transition metal, the gap in r²SCAN can be too wide as well as too narrow."], "values": {"formation_energy_with_its_atom_put_in_its_element_eV": 3.29, "the_same_with_no_atom_moved_eV": 3.42, "element_as": "ferromagnetic fcc Co (space group Fm-3m, lower in r²SCAN than its usual form)", "change_of_net_moment_muB": null}, "structure": {"cell": {"a": 5.919}, "sites": [["Ta", "4a", 0, 0, 0], ["Co", "4c", 0.25, 0.25, 0.25], ["Sn", "4b", 0.5, 0.5, 0.5]], "relaxed_in": "r²SCAN", "starting_structure": "a calculated one from the Materials Cloud three-dimensional crystals database, as copied in the data set Massive Atomic Diversity"}, "ground_state": {"method": "r²SCAN", "program": "dft", "energy_above_hull_meV_per_atom": 0, "magnetic_order": "none"}, "notes_on_the_results": {"notes": ["Relaxing moves the nearest atoms: 4 Ta by 0.02 Å inwards; 4 Sn by 0.07 Å inwards.", "It has no moment in this cell, where both spins share an odd number of electrons equally, though a lone vacancy would have at least one unpaired. The crystal's gap in r²SCAN is 1.21 eV, and the vacancy leaves 1.0 electrons in levels about 0.1 eV under the conduction band. In so small a cell, the vacancy's energy can lie 0.5 eV from a lone one's.", "A learned potential (PET-OMat) gave DFT its first guess, and found no other low minimum by pushing the atoms around this vacancy."]}, "run_times": {"this_property": ["The learned potential PET-OMat, relaxations of a supercell with a vacancy (59 atoms, 1 defect position): 28 s on 16 vCPUs (Intel Xeon).", "r²SCAN relaxation in a fixed cell, 2 runs (2×2×2 k-mesh): 17 s (60 atoms, 3 steps) and 21 s (59 atoms, 4 steps) on 16 vCPUs (AMD EPYC).", "r²SCAN single point, 3 runs (59 atoms): from 30 s (2×2×2 k-mesh, spin-polarised) to 41 s (3×3×3 k-mesh) on 16 vCPUs (AMD EPYC), summing to 1.7 min.", "r²SCAN single point, 3 runs: from 5 s (3 atoms, 160 k-points) to 47 s (59 atoms, 2×2×2 k-mesh) on 4 vCPUs (AMD EPYC), summing to 59 s.", "Together these used 49 vCPU-minutes.", "Its runs, timed or not, include those on the perfect crystal, but not any shared ones behind its element's energy."]}}